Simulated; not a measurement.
{"material": "amorphous SiO₂/largely crystalline HfO₂ with an oxide layer of 75% Zr and 25% Gd", "family": "dipole layers between amorphous silica and largely crystalline hafnia", "design": {"dopant": "Gd", "codopant": "Zr", "share": 75}, "added_cations_1e14_per_cm2": {"Gd": 1.81, "Zr": 5.44}, "method": "Learned potentials made this structure. NEP89 quenched the two films, and PET-MAD relaxed them, and then, with every mass set to 25 u, melted the middle of the stack at 5000 K, held it at 3200 K for 4.5 ps, cooled it to 1400 K in 9 ps and then to 100 K, and relaxed it. r²SCAN in VASP at 420 eV (PAW, Γ point, dipole correction) then relaxed it for up to 12 steps, towards 0.12 eV/Å. Atoms tagged 0 stayed where the potentials put them, and those tagged 2 moved as one body. A threshold shift is the vacuum step of a blank, which is the same stack with a layer of HfO₂, less this stack's. The learned potential is poor for open 4f shells, so it melted Y in place of Gd, and only the DFT relaxation tells the two apart. There Gd is trivalent, with its 4f electrons held in the core, so their levels are left out of the gap. Our DFT code has no PAW file of Eu, Gd or Yb with 4f in the core, so VASP calculated these cells. The undoped ones are our DFT code's.", "check_against_measurements": "This method missed its check: for six elements, differences between mean shifts were 0.32 V off, where 0.25 was allowed and predicting no change gives 0.44. That supports a large change's direction, and not its size. The other quantities are unchecked. Measured with Gd alone, in other stacks: about −0.35 V from a cap of unknown dose, though +0.11 V without the gate's silicon overlayer (Caraveo-Frescas et al., Applied Physics Letters, 2012). No measured shift was compared for Zr.", "limits": "There is no silicon channel, gate metal or fixed charge, and the layer was put at the interface by hand. The potentials have no explicit long-range electrostatics. PET-MAD's energies favour large dipoles more than r²SCAN's do, so it probably exaggerates differences between layers. The slab's free faces can set its gap. The melt's height is fixed by an assumed volume for each oxide, which the added thickness mostly repeats.", "note": "This is one small glass. Its step scatters from glass to glass by 0.6 to 1.2 V, depending on the layer, so only the mean of many is a prediction. A state's shares are of its weight inside VASP's PAW spheres, and another division would give other shares.", "zero_of_the_shifts": "The blank only adds HfO₂ to HfO₂, which should shift nothing, yet its vacuum step lies 0.26 ± 0.05 V from that of the stack with no layer, for an unknown cause. So the zero of these shifts is unsure by about that much, and those from the blank were mostly more negative than the measured ones. This layer's mean shift is negative from the blank and positive from the stack with no layer, so the calculation doesn't show which way it moves a threshold.", "threshold_shift_of_all_cells_V": {"mean": -0.094, "standard_error": 0.072, "cells": 128, "mean_from_the_stack_with_no_layer": 0.171}, "r2SCAN": {"vacuum_step_hafnia_less_silica_eV": -1.907, "slab_gap_eV": 4.031, "highest_filled_state_shares": {"O": 0.94, "Si": 0.0, "Hf": 0.02, "Zr": 0.02, "Gd": 0.01}, "lowest_empty_state_shares": {"O": 0.14, "Si": 0.0, "Hf": 0.86, "Zr": 0.0, "Gd": 0.0}, "threshold_shift_V": 0.23, "largest_force_left_eV_per_angstrom": 0.227, "dopants": {"Gd": {"effective_coordination_number": 4.83, "oxygen_bond_angstrom": 2.265, "share_of_its_oxygens_on_Si": 0.38, "share_of_its_oxygens_on_Hf": 0.12}, "Zr": {"effective_coordination_number": 5.28, "oxygen_bond_angstrom": 2.085, "share_of_its_oxygens_on_Si": 0.36, "share_of_its_oxygens_on_Hf": 0.36}}, "Si_O_Si_bridges": 43, "oxygens_on_one_Si": 10, "O_O_bonds": 0}, "structure_from_the_learned_potentials": {"cell_angstrom": [10.5, 10.5, 29.0], "elements": "O O O O Si O O Si Si Si O O Si O O O O Si Si O O O O O Si Si O Si O O O O O Si Si Si O Si Si Si Si O O O O O O Si O O O O O O O O O O Si Si Si O O Si O O Si O O O Si O O O Hf O O Hf O O O Hf O O Hf O Hf Hf O O O O Hf Hf Hf O O O Hf Hf O O O O O O O Hf Hf Hf Hf O O Hf Hf O O O O Hf O O Hf Hf O Hf O Hf O O O Hf O O O O O O Hf O O O O O O O O Zr O Zr Zr O O O Gd O O O Zr O Zr O O O O Zr Gd", "tags": "01001011111001110110111010011010100000000111001001101010000100000110111021211212122221222112111221122222221111111222111112112112121212122222121111111111111111111111111", "positions_angstrom": [[6.782, 2.084, 7.43], [10.221, 8.237, 10.325], [2.41, 1.189, 8.227], [6.141, 0.869, 5.19], [0.929, 5.938, 12.332], [6.708, 7.78, 6.459], [4.904, 6.749, 12.772], [10.232, 2.001, 10.869], [10.121, 4.964, 9.739], [7.812, 8.892, 12.224], [4.206, 3.37, 9.656], [4.824, 8.987, 5.311], [7.979, 6.825, 6.877], [5.172, 2.243, 11.941], [4.346, 5.868, 10.254], [0.803, 5.402, 10.796], [10.348, 5.186, 8.112], [2.291, 0.543, 9.697], [8.807, 7.539, 9.812], [9.706, 1.882, 7.833], [1.21, 1.458, 10.492], [7.621, 7.624, 13.177], [8.876, 5.939, 10.152], [5.014, 4.557, 7.627], [4.751, 2.011, 10.396], [10.426, 5.354, 6.497], [1.465, 5.712, 6.045], [9.888, 4.524, 14.671], [2.064, 9.468, 9.314], [2.702, 5.34, 8.323], [9.88, 3.422, 10.157], [10.083, 3.88, 5.94], [9.952, 1.932, 12.432], [9.359, 0.531, 8.667], [7.016, 2.098, 5.817], [4.957, 0.007, 5.918], [5.346, 5.989, 5.369], [6.513, 0.741, 8.287], [1.21, 9.049, 7.951], [5.143, 7.518, 5.978], [9.977, 2.309, 6.286], [7.678, 8.351, 10.676], [1.445, 9.612, 12.232], [0.492, 4.864, 13.494], [9.336, 6.486, 6.001], [7.905, 10.429, 8.306], [3.653, 0.818, 10.487], [2.366, 6.455, 7.196], [0.948, 1.643, 5.951], [7.042, 10.215, 12.764], [6.035, 1.304, 9.709], [7.331, 5.355, 7.066], [0.104, 7.291, 12.667], [8.602, 1.874, 5.477], [3.73, 4.318, 12.362], [1.222, 7.476, 7.741], [6.362, 3.542, 5.417], [3.753, 7.246, 6.842], [2.174, 0.802, 6.631], [3.954, 5.857, 11.87], [5.979, 4.816, 6.347], [10.334, 9.829, 8.226], [5.356, 10.391, 7.516], [4.13, 4.898, 8.944], [1.809, 9.721, 6.603], [2.481, 6.465, 12.386], [4.622, 3.205, 13.111], [3.577, 0.885, 5.811], [9.252, 0.89, 10.211], [3.765, 2.392, 14.26], [0.185, 8.724, 11.852], [8.545, 7.534, 8.196], [7.68, 5.523, 21.983], [0.402, 4.529, 18.757], [2.428, 6.642, 22.28], [2.419, 6.857, 20.144], [5.841, 3.412, 16.721], [9.43, 1.391, 22.281], [5.753, 4.128, 19.504], [7.678, 8.049, 21.791], [7.683, 1.606, 18.218], [4.178, 4.059, 23.38], [4.17, 2.802, 21.797], [5.929, 8.015, 23.743], [2.428, 1.393, 22.281], [9.491, 9.524, 20.015], [5.93, 6.641, 22.275], [4.178, 9.308, 23.378], [2.431, 5.208, 23.81], [0.308, 9.548, 17.733], [1.815, 8.694, 15.048], [0.676, 8.049, 21.794], [7.679, 8.21, 19.658], [2.454, 0.3, 18.254], [4.1, 2.983, 19.69], [5.932, 5.207, 23.803], [0.677, 2.799, 21.799], [2.622, 0.88, 16.306], [5.93, 0.227, 18.396], [5.93, 1.391, 22.28], [9.43, 2.764, 23.751], [2.426, 8.015, 23.749], [5.929, 10.455, 23.806], [2.43, 10.457, 23.807], [4.178, 0.276, 21.987], [7.678, 2.799, 21.795], [5.914, 1.623, 20.121], [9.593, 5.855, 17.769], [7.503, 2.974, 19.639], [0.81, 2.872, 19.731], [4.209, 8.113, 19.583], [5.994, 6.843, 20.039], [8.337, 9.514, 15.106], [0.679, 9.304, 23.378], [7.68, 9.303, 23.376], [9.43, 10.454, 23.808], [10.368, 4.855, 16.182], [8.464, 5.317, 14.445], [5.909, 9.335, 19.902], [9.352, 0.403, 18.595], [0.899, 6.915, 18.055], [7.68, 0.274, 21.989], [2.341, 5.48, 18.584], [6.174, 5.592, 18.081], [9.428, 8.012, 23.746], [0.626, 8.206, 19.647], [4.173, 1.499, 18.325], [7.681, 4.057, 23.376], [2.51, 4.174, 20.13], [9.428, 5.206, 23.805], [9.4, 1.948, 20.123], [0.68, 4.056, 23.382], [2.44, 1.584, 20.105], [5.928, 2.766, 23.748], [5.866, 3.944, 13.806], [0.68, 0.272, 21.988], [0.681, 5.521, 21.989], [2.428, 2.766, 23.753], [9.431, 6.64, 22.276], [4.17, 8.051, 21.793], [7.196, 1.605, 14.63], [4.178, 5.525, 21.988], [4.186, 9.479, 18.08], [5.495, 0.667, 16.38], [6.612, 5.697, 16.096], [0.64, 1.476, 18.294], [9.456, 6.905, 20.018], [7.641, 7.257, 15.112], [7.729, 9.648, 18.142], [6.146, 10.201, 14.718], [7.179, 3.707, 15.195], [2.292, 9.334, 19.68], [3.284, 3.799, 17.727], [9.436, 7.302, 16.16], [2.234, 0.266, 14.051], [9.352, 9.526, 12.426], [7.693, 6.955, 18.067], [5.834, 8.259, 15.334], [8.948, 0.913, 13.856], [4.263, 9.886, 13.945], [10.489, 9.004, 15.791], [0.103, 0.336, 14.854], [8.099, 4.48, 18.433], [4.192, 6.477, 18.188], [9.254, 3.006, 14.735], [4.145, 2.34, 16.358], [3.883, 7.833, 14.313]]}, "structure_after_r2SCAN": {"cell_angstrom": [10.5, 10.5, 29.0], "elements": "O O O O Si O O Si Si Si O O Si O O O O Si Si O O O O O Si Si O Si O O O O O Si Si Si O Si Si Si Si O O O O O O Si O O O O O O O O O O Si Si Si O O Si O O Si O O O Si O O O Hf O O Hf O O O Hf O O Hf O Hf Hf O O O O Hf Hf Hf O O O Hf Hf O O O O O O O Hf Hf Hf Hf O O Hf Hf O O O O Hf O O Hf Hf O Hf O Hf O O O Hf O O O O O O Hf O O O O O O O O Zr O Zr Zr O O O Gd O O O Zr O Zr O O O O Zr Gd", "tags": "01001011111001110110111010011010100000000111001001101010000100000110111021211212122221222112111221122222221111111222111112112112121212122222121111111111111111111111111", "positions_angstrom": [[6.782, 2.084, 7.43], [10.289, 8.178, 10.25], [2.41, 1.189, 8.227], [6.141, 0.869, 5.19], [1.021, 5.939, 12.239], [6.708, 7.78, 6.459], [4.992, 6.752, 12.78], [10.256, 2.036, 10.807], [10.119, 4.968, 9.715], [7.96, 8.953, 12.17], [4.174, 3.364, 9.634], [4.824, 8.987, 5.311], [7.979, 6.825, 6.877], [5.3, 2.309, 11.849], [4.428, 5.888, 10.215], [0.828, 5.413, 10.717], [10.348, 5.186, 8.112], [2.306, 0.535, 9.697], [8.845, 7.52, 9.789], [9.706, 1.882, 7.833], [1.224, 1.484, 10.438], [7.704, 7.768, 13.224], [8.873, 5.929, 10.156], [5.014, 4.557, 7.627], [4.758, 2.025, 10.358], [10.426, 5.354, 6.497], [1.465, 5.712, 6.045], [10.117, 4.476, 14.63], [2.1, 9.465, 9.288], [2.702, 5.34, 8.323], [9.862, 3.431, 10.096], [10.083, 3.88, 5.94], [10.042, 2.043, 12.376], [9.359, 0.531, 8.667], [7.016, 2.098, 5.817], [4.957, 0.007, 5.918], [5.346, 5.989, 5.369], [6.513, 0.741, 8.287], [1.21, 9.049, 7.951], [5.143, 7.518, 5.978], [9.977, 2.309, 6.286], [7.758, 8.364, 10.662], [1.59, 9.586, 11.999], [0.579, 4.828, 13.352], [9.336, 6.486, 6.001], [7.905, 10.429, 8.306], [3.642, 0.848, 10.54], [2.366, 6.455, 7.196], [0.948, 1.643, 5.951], [7.23, 10.325, 12.614], [6.02, 1.282, 9.695], [7.331, 5.355, 7.066], [0.218, 7.304, 12.624], [8.602, 1.874, 5.477], [3.828, 4.369, 12.314], [1.222, 7.476, 7.741], [6.362, 3.542, 5.417], [3.753, 7.246, 6.842], [2.174, 0.802, 6.631], [4.041, 5.912, 11.83], [5.979, 4.816, 6.347], [10.334, 9.829, 8.226], [5.356, 10.391, 7.516], [4.13, 4.898, 8.944], [1.809, 9.721, 6.603], [2.551, 6.474, 12.247], [4.681, 3.213, 13.012], [3.577, 0.885, 5.811], [9.268, 0.894, 10.213], [3.751, 2.307, 14.013], [0.307, 8.697, 11.736], [8.545, 7.534, 8.196], [7.853, 5.437, 21.565], [0.524, 4.527, 18.542], [2.601, 6.556, 21.862], [2.602, 6.781, 19.769], [6.031, 3.438, 16.715], [9.603, 1.304, 21.863], [5.936, 4.085, 19.272], [7.851, 7.963, 21.373], [7.878, 1.544, 17.809], [4.351, 3.972, 22.962], [4.343, 2.716, 21.379], [6.101, 7.929, 23.325], [2.601, 1.307, 21.863], [9.665, 9.46, 19.611], [6.103, 6.555, 21.857], [4.35, 9.222, 22.96], [2.604, 5.122, 23.392], [0.58, 9.517, 17.433], [2.104, 8.619, 14.865], [0.848, 7.962, 21.376], [7.819, 8.15, 19.25], [2.614, 0.249, 17.924], [4.28, 2.954, 19.326], [6.104, 5.121, 23.385], [0.849, 2.713, 21.38], [2.845, 0.86, 16.028], [6.081, 0.172, 18.051], [6.102, 1.305, 21.862], [9.602, 2.677, 23.333], [2.599, 7.929, 23.331], [6.101, 10.369, 23.388], [2.602, 10.371, 23.389], [4.351, 0.19, 21.569], [7.851, 2.713, 21.377], [6.12, 1.543, 19.722], [9.769, 5.84, 17.52], [7.665, 2.903, 19.216], [0.975, 2.808, 19.343], [4.35, 8.055, 19.186], [6.159, 6.77, 19.635], [8.615, 9.686, 15.002], [0.851, 9.218, 22.96], [7.852, 9.217, 22.958], [9.602, 10.368, 23.39], [10.791, 4.894, 16.027], [8.643, 5.247, 14.562], [6.045, 9.245, 19.516], [9.525, 0.348, 18.2], [1.097, 6.893, 17.728], [7.852, 0.188, 21.571], [2.463, 5.419, 18.226], [6.261, 5.502, 17.766], [9.601, 7.926, 23.328], [0.819, 8.19, 19.263], [4.329, 1.447, 18.017], [7.853, 3.971, 22.958], [2.676, 4.098, 19.754], [9.6, 5.12, 23.387], [9.563, 1.865, 19.718], [0.852, 3.97, 22.964], [2.594, 1.52, 19.727], [6.1, 2.68, 23.33], [5.847, 3.816, 13.925], [0.852, 0.186, 21.57], [0.854, 5.435, 21.571], [2.6, 2.68, 23.335], [9.604, 6.554, 21.858], [4.343, 7.965, 21.375], [7.403, 1.657, 14.502], [4.351, 5.439, 21.57], [4.328, 9.434, 17.702], [5.667, 0.745, 16.103], [6.477, 5.741, 15.771], [0.8, 1.448, 17.899], [9.61, 6.848, 19.57], [7.774, 7.226, 15.139], [7.878, 9.6, 17.822], [6.412, 10.21, 14.532], [7.346, 3.638, 15.161], [2.499, 9.262, 19.348], [3.424, 3.761, 17.38], [9.646, 7.316, 15.965], [2.54, 0.204, 13.728], [9.519, 9.531, 12.351], [7.801, 6.893, 17.628], [6.136, 8.412, 15.464], [9.204, 0.968, 13.818], [4.554, 9.75, 13.815], [10.762, 8.961, 15.483], [0.443, 0.301, 14.619], [8.256, 4.424, 18.005], [4.31, 6.434, 17.802], [9.499, 2.963, 14.787], [4.292, 2.325, 16.068], [4.198, 7.742, 14.525]]}, "run_times": ["melt and quench of 2 cells with the learned potential PET-MAD, 64 runs (167 atoms): 2,199 to 8,080 s each on 4 vCPUs (AMD EPYC, Intel Xeon).", "r²SCAN relaxation in VASP, 128 runs (167 atoms): 835 to 5,429 s each on 16 vCPUs (AMD EPYC, Intel Xeon).", "HSE06 single point in VASP, 4 runs (167 atoms): 1,705 to 3,071 s each on 16 vCPUs (AMD EPYC, Intel Xeon)."]}